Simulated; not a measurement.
{"formula": "CaPt4As6", "space_group": "C2/c", "property": "relaxed structure and formation energy", "method": {"name": "r²SCAN", "program": "our DFT code", "known_error": "On compounds other than oxides and halides in our tests, it missed measured formation enthalpies by 0.06 eV per atom and volumes by 1.6% on average. Its competing phases and elements may have used any of our builds. Put on one zero, their energies agreed within 0.13 meV per atom in nine of ten, but about one magnetic run in fifty ended in another state."}, "notes": ["A learned potential took the relaxation's first steps, and DFT finished it. No distortion of lower symmetry was looked for, except any that an order of spins or orbitals brings, so the crystal may be unstable against one.", "The values with spin–orbit coupling rest on a further run, with no atom moved. All the others leave it out. In our tests on six compounds, our DFT code and VASP differed by 0.01 eV per atom on average in the coupling's effect on the formation energy.", "The hull is built from a list of measured and predicted phases of these elements, in the same method. Most of those were relaxed by a learned potential and then loosely by DFT, which in a few left the potential's cell as it was.", "In our tests the cohesive energies of 22 transition metals missed by 0.4 eV per atom on average, and a compound carries its elements' errors in proportion.", "A label such as Pt1 counts that element's sites, in the structure's order.", "The formation energy is relative to fcc Ca, fcc Pt and black As (not its usual form).", "Our list of phases has no other structure of this formula, so none was compared."], "caution": "Some of these results are doubtful; see the notes after them.", "structure": {"cell": {"a": 8.534, "b": 8.362, "c": 12.024, "beta": 91.04}, "sites": [["Ca", "4e", 0, 0.0853, 0.25], ["Pt", "4a", 0, 0, 0], ["Pt", "4b", 0, 0.5, 0], ["Pt", "8f", 0.219, 0.214, 0.7504], ["As", "8f", 0.1168, 0.483, 0.6919], ["As", "8f", 0.1311, 0.2465, 0.9448], ["As", "8f", 0.2473, 0.3696, 0.4427]], "relaxed_in": "r²SCAN", "before_relaxation": {"source": "a guess, made by putting other elements into another crystal's structure, and relaxing or resizing it with learned potentials", "space_group": "C2/c", "cell": {"a": 8.592, "b": 8.381, "c": 12.04, "beta": 90.96}, "sites": [["Ca", "4e", 0, 0.0911, 0.25], ["Pt", "4a", 0, 0, 0], ["Pt", "4b", 0, 0.5, 0], ["Pt", "8f", 0.2164, 0.2136, 0.75], ["As", "8f", 0.1167, 0.485, 0.6924], ["As", "8f", 0.1309, 0.2469, 0.9452], ["As", "8f", 0.2484, 0.3706, 0.4435]]}}, "values": {"formation_energy_eV_per_atom": -0.748, "energy_above_hull_meV_per_atom": 0, "cohesive_energy_eV_per_atom": 4.57, "band_gap_eV": 0.22, "gap_is_direct": false, "least_direct_gap_eV": 0.29, "density_g_per_cm3": 9.83, "volume_Å3_per_atom": 19.5, "magnetic_order": "none", "formation_energy_with_spin_orbit_eV_per_atom": -0.73, "band_gap_with_spin_orbit_eV": 0.28, "least_direct_gap_with_spin_orbit_eV": 0.34, "dimensions_of_bonding": 3, "is_polar": false, "nearest_neighbours_Å": {"As–As": 2.41, "Pt–As": 2.44, "Ca–Pt": 2.93}, "neighbours": {"Ca": "6 Pt (2 at 2.93, 2 at 3.09 and 2 at 3.12 Å) and 2 As at 3.38 Å [2 more As at 3.67 Å]", "Pt1 and Pt3": "4 As at 2.44 to 2.51 Å and 2 Ca at 2.93 to 3.12 Å [PtAs₄, with angles of 87 to 180°]", "Pt2": "6 As (2 at 2.48, 2 at 2.49 and 2 at 2.50 Å) [PtAs₆ octahedron, angles 83 to 97°]", "As1": "1 As at 2.46 Å, 3 Pt (1 at 2.48, 1 at 2.50 and 1 at 2.51 Å) and 1 Ca at 3.38 Å", "As2 and As3": "1 As at 2.41 to 2.43 Å and 3 Pt at 2.44 to 2.50 Å"}, "shortest_distances_of_other_pairs_Å": {"Pt–Pt": 3.74}, "lowest_mixture_of_other_formulas": [{"formula": "PtAs2", "space_group": "Pa-3", "share_of_atoms": 0.727, "formation_energy_eV_per_atom": -0.592, "structure_is_from": "the Materials Project"}, {"formula": "CaPtAs", "space_group": "I4_1md", "share_of_atoms": 0.182, "formation_energy_eV_per_atom": -1.153, "structure_is_from": "Alexandria"}, {"formula": "CaPt2", "space_group": "Fd-3m", "share_of_atoms": 0.091, "formation_energy_eV_per_atom": -1.024, "structure_is_from": "the Materials Project"}], "energy_above_that_mixture_meV_per_atom": -15}, "notes_on_the_results": {"notes": ["With a gap as narrow as this crystal's, r²SCAN can put the wrong valley lowest, as it does in Ge.", "Through their 4 As, Pt1 and Pt3 each share corners with 8 Pt (Pt–As–Pt 106 to 120°). Through its 6 As, Pt2 shares corners with 12 Pt (Pt–As–Pt 115 to 120°). That count leaves out Ca.", "The relaxed crystal is itself among the listed phases, one built by analogy with a form of SrPt₄As₆.", "No moments survive from a start with parallel spins.", "The band gap is indirect, from a point near k = (0.73, 0, 0) to a point near k = (0.48, 0, 0.01). At their nearest, the two edges' k-points lie 0.19 Å⁻¹ apart. The least direct gap lies at a point near k = (0.63, 0, −0.07). Here k is in the reciprocal axes of the conventional cell.", "Spin–orbit coupling changes the gap by at most a third, and on average narrows the direct gaps by under a third of the least one, so the bands are taken not to be inverted by it. Its band edges weren't searched for again with spin–orbit coupling, so its gap with that may be too wide.", "In r²SCAN, a gap as narrow as this crystal's is often half the real one, or less."]}, "run_times": {"relaxation_and_ground_state": ["The learned potential PET-MAD, first guess at the structure, which DFT may not use (22 atoms): 13 s on 4 vCPUs (Intel Xeon).", "Our DFT code, r²SCAN single point, 2 runs (22 atoms): 33 s (30 k-points) and 54 s (24 k-points, spin-polarised) on 4 vCPUs (Intel Xeon).", "Our DFT code, r²SCAN single point, 2 runs (22 atoms): 31 s (128 k-points) and 48 s (96 k-points) on 16 vCPUs (Intel Xeon).", "Our DFT code, r²SCAN relaxation (22 atoms, 48 k-points, 6 steps): 43 s on 16 vCPUs (Intel Xeon).", "Our DFT code, r²SCAN single point with band energies, 3 runs (22 atoms, 72 k-points): from 21 s (bands at 15 k-points) to 57 s (bands at 54 k-points) on 16 vCPUs, summing to 1.7 min.", "Our DFT code, r²SCAN+SOC single point with band energies (22 atoms, 30 k-points, bands at 15 k-points): 67 s on 16 vCPUs (Intel Xeon).", "Together these used 84 vCPU-minutes."]}}